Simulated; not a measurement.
{"formula": "TiOCl", "space_group": "Pmmn", "property": "Bader charges", "method": {"name": "r²SCAN+U+rVV10 (U = 1.4 eV on Ti), with Bader's analysis of the density", "program": "our DFT code", "known_error": "In our tests on over 100 crystals, our DFT code's and VASP's mean charges of an element differed by 0.01 e in the median, and by about 0.3 e at most, in perchlorates, where our DFT code's match a calculation with all the electrons."}, "notes": ["A Bader charge is not an oxidation state: in a salt it's usually smaller, and in an alloy it also counts how the atoms share the space.", "Our own script averages the atoms' charges, and gives any maximum of the density on a bond between two like atoms of a non-metal or metalloid to those atoms.", "The remaining notes are on the crystal's structure and ground state.", "r²SCAN+U+rVV10 can choose the wrong magnetic order, or give one to a crystal that really has none.", "A U can give moments to a compound with one d electron that really has none, as it does the metal SrVO₃, and VO₂, whose ions really pair."], "values": {"mean_charges_e": {"Ti": 2.01, "O": -1.34, "Cl": -0.67}, "mean_basin_volumes_Å3": {"Ti": 8.8, "O": 13.2, "Cl": 29.4}}, "structure": {"origin_choice": 2, "cell": {"a": 3.414, "b": 3.774, "c": 7.973}, "sites": [["Ti", "2a", 0.25, 0.25, 0.1204], ["O", "2b", 0.25, 0.75, 0.0549], ["Cl", "2b", 0.25, 0.75, 0.6654]], "relaxed_in": "r²SCAN+U+rVV10 (U = 1.4 eV on Ti)", "starting_structure": "a measured one from the Crystallography Open Database"}, "ground_state": {"method": "r²SCAN+U+rVV10", "program": "our DFT code", "energy_above_hull_meV_per_atom": 0, "magnetic_order": "antiferromagnetic"}, "run_times": {"this_property": ["Our DFT code, r²SCAN+U+rVV10 single point with Bader charges (12 atoms, 180 k-points, spin-polarised): 27 s on 16 vCPUs (AMD EPYC)."]}}